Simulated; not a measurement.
{"layers_of": "C2H5", "formula": "C2H5", "series": "Only the coverage changes.", "face": "Mo(110)", "about": "Part of a network of reactions for the thermal atomic layer deposition of Mo on itself. The slab was cut from the crystal at rev-vdW-DF2's lattice (a = 3.149 Å), and is 6.7 Å thick, with its lowest 50% of atoms held. In rev-vdW-DF2's tests of this slab with Cl, CO and an adatom, a finer k-mesh than the energies' moved an energy of adsorption by up to 0.03 eV (1.5%), a wider cell (where the site was the same) by 0.02 eV (0.8%), and more held layers by 0.02 eV (0.9%), where the percentages are of those energies' mean size. ", "method": "Plane-wave PAW DFT in our DFT code. rev-vdW-DF2 made the structures and vibrations, from starts that learned potentials proposed, and r²SCAN+rVV10, optB88-vdW and RPBE are single points on those structures. optB88-vdW is close kin to rev-vdW-DF2, so their agreement shows little. RPBE has no dispersion, so it binds large fragments too weakly, to the slab and to each other. A star marks what is adsorbed. Energies are electronic, with no zero-point energy unless they say so. PET-MAD ran with D3 dispersion. The slab is Mo64, with its lowest 32 atoms held, in a cell of 1.12 nm² by 25 Å, with a dipole correction. Its k-mesh is 2×2 shifted for structures and 3×3 for energies, which are extrapolated from a Gaussian smearing of 0.2 eV. Each energy had a search for lower electronic states. rev-vdW-DF2's also tested for a magnet, and the other methods have spin only where it found one. Each layer is the lowest that was found with every copy whole and touching the slab, and with no atom of the slab over about 1.8 Å from its site. It has to repeat with the cell, so an order that doesn't fit is missed. Copies may not come within bonding distance, of about 1.25 single bonds, except by metal, Si or B atoms, or as bare P. Nothing here tests a layer against breaking up, or against a compound of the film.", "known_errors": ["Against 9 binding energies of H, O and small molecules on Ru, Rh and Ir, derived from measurements, the mean absolute error was 0.33 eV (29% of the mean size) in rev-vdW-DF2, 0.49 (43%) in r²SCAN+rVV10, 0.33 (29%) in optB88-vdW and 0.29 (25%) in RPBE. In rev-vdW-DF2, all of them were too strong. RPBE's error is mostly that of NH₃ and two alkanes, which it binds too weakly or not at all. In rev-vdW-DF2, 7 differences between them of over 0.2 eV (0.61 on average) were 25% off, and 100% had the right sign. So rev-vdW-DF2 missed our pass mark (0.2 eV and 25%, with differences under 50% off and 85% right in sign). Trends between faces are barely tested. No measured case had a halogen, a precursor or a large ligand, or was on Mo or a compound.", "Against the 7 densest layers seen in vacuum on Ru and Rh, the mean absolute error was 0.10 of a layer (17% of the mean size) in rev-vdW-DF2, 0.14 (23%) in r²SCAN+rVV10, 0.10 (17%) in optB88-vdW and 0.08 (14%) in RPBE. Ours end where one more molecule binds by under 30 kT, partly at assumed temperatures, and Cl's and Br's were 56% and 31% too dense in rev-vdW-DF2, though slow sticking may limit the measured ones. Against 2 measured falls of binding with coverage on Ru, the mean absolute error was 0.18 eV (41% of the mean size) in rev-vdW-DF2, 0.15 (34%) in r²SCAN+rVV10, 0.18 (40%) in optB88-vdW and 0.07 (16%) in RPBE. So rev-vdW-DF2 met our pass mark (20% in the layers, and 0.2 eV and 50% in the falls). No measured case was of a large ligand, or on Mo or a compound.", "For 42 random fragments and faces, a search twice as long from another seed differed by 0.010 eV a copy on average over 216 counts (4% of their mean change with coverage), and 0.24 at worst, where no atom of the slab had moved by over 0.8 Å. Where one had, it was 0.037 eV a copy on average over 69 counts (11% of their mean change with coverage), and 0.23 at worst.", "In 54 random cases with no spin in the narrower cells, VASP's r²SCAN+rVV10 gave the changes in a copy's mean energy with coverage within 0.011 eV of this program's on average (2.4% of their mean size), and 0.05 eV at worst."], "search": "At each count the learned potential PET-MAD began 80 to 128 relaxations, of ordered and random arrangements and of changes to the lowest. Another learned potential also ranked the lowest, with short anneals. DFT relaxed up to 4 of each count, and a lower one may exist.", "reaction": "2 CH4(g) → C2H5* + 1.5 H2(g)", "how_to_read": "A further copy's energy is the mean for those added since the row before. Structures have z from the clean slab's highest atom, and leave out H. Distances between copies leave out H.", "clean_face_in_rev-vdW-DF2": {"sides_Å": [[10.91, 0.0], [-3.64, 10.28]], "repeats_of_its_smallest_cell": 16, "work_function_eV": 4.84, "highest_atoms_Å": "Mo 0.00 0.00 -2.14; Mo -0.91 2.57 -2.14; Mo -1.82 5.14 -2.14; Mo -2.73 7.71 -2.14; Mo 2.73 0.00 -2.14; Mo 1.82 2.57 -2.14; Mo 0.91 5.14 -2.14; Mo 0.00 7.71 -2.14; Mo 5.45 0.00 -2.14; Mo 4.54 2.57 -2.14; Mo 3.64 5.14 -2.14; Mo 2.73 7.71 -2.14; Mo 8.18 0.00 -2.14; Mo 7.27 2.57 -2.14; Mo 6.36 5.14 -2.14; Mo 5.45 7.71 -2.14; Mo 0.91 1.28 0.00; Mo 0.00 3.86 0.00; Mo -0.91 6.43 0.00; Mo -1.82 9.00 0.00; Mo 3.64 1.29 0.00; Mo 2.73 3.86 0.00; Mo 1.82 6.43 0.00; Mo 0.91 9.00 0.00; Mo 6.36 1.29 0.00; Mo 5.45 3.86 0.00; Mo 4.54 6.43 0.00; Mo 3.64 9.00 0.00; Mo 9.09 1.29 0.00; Mo 8.18 3.86 0.00; Mo 7.27 6.43 0.00; Mo 6.36 9.00 0.00"}, "layers": [{"copies": 1, "per_nm²": 0.9, "each_further_copy_eV": {"rev-vdW-DF2": 0.4, "r²SCAN+rVV10": 0.38, "optB88-vdW": 0.49, "RPBE": 1.32, "range": "0.94 eV, 145% of their mean size (0.11 eV without RPBE)", "signs": "agree"}, "in_rev-vdW-DF2": {"copies_by_their_bonds": {"C to 1 Mo; C to 3 Mo; H to 1 Mo (×3)": 1}, "bonds_to_the_slab_Å": {"C–Mo": "2.26 to 2.52", "H–Mo": "2.05 to 2.16"}, "mean_bader_charge_e": -0.49, "work_function_eV": 4.29, "largest_move_of_a_slab_atom_Å": 0.1, "structure_Å": "C 6.67 10.71 1.79; C 5.63 11.45 2.61"}}, {"copies": 2, "per_nm²": 1.8, "each_further_copy_eV": {"rev-vdW-DF2": 0.44, "r²SCAN+rVV10": 0.42, "optB88-vdW": 0.52, "RPBE": 1.37, "range": "0.95 eV, 138% of their mean size (0.10 eV without RPBE)", "signs": "agree"}, "mean_of_all_copies_eV": {"rev-vdW-DF2": 0.42, "r²SCAN+rVV10": 0.4, "optB88-vdW": 0.5, "RPBE": 1.35}, "in_rev-vdW-DF2": {"copies_by_their_bonds": {"C to 1 Mo; C to 3 Mo; H to 1 Mo (×3)": 2}, "bonds_to_the_slab_Å": {"C–Mo": "2.25 to 2.53", "H–Mo": "2.06 to 2.16"}, "to_the_nearest_other_copy_Å": "4.79", "mean_bader_charge_e": -0.51, "work_function_eV": 3.85, "largest_move_of_a_slab_atom_Å": 0.1, "structure_Å": "C 3.03 5.57 1.80; C 1.98 6.31 2.62; C 5.15 9.86 1.80; C 6.20 9.12 2.62"}}, {"copies": 3, "per_nm²": 2.7, "each_further_copy_eV": {"rev-vdW-DF2": 0.49, "r²SCAN+rVV10": 0.48, "optB88-vdW": 0.55, "RPBE": 1.42, "range": "0.94 eV, 128% of their mean size (0.07 eV without RPBE)", "signs": "agree"}, "mean_of_all_copies_eV": {"rev-vdW-DF2": 0.44, "r²SCAN+rVV10": 0.42, "optB88-vdW": 0.52, "RPBE": 1.37}, "in_rev-vdW-DF2": {"copies_by_their_bonds": {"C to 1 Mo; C to 3 Mo; H to 1 Mo (×2)": 3}, "bonds_to_the_slab_Å": {"C–Mo": "2.26 to 2.56", "H–Mo": "2.07 to 2.17"}, "to_the_nearest_other_copy_Å": "4.55", "mean_bader_charge_e": -0.53, "work_function_eV": 3.49, "largest_move_of_a_slab_atom_Å": 0.1, "structure_Å": "C 3.01 5.58 1.81; C 1.98 6.32 2.65; C 4.84 0.44 1.81; C 3.80 1.17 2.64; C 8.47 5.57 1.81; C 7.43 6.31 2.64"}}, {"copies": 4, "per_nm²": 3.6, "each_further_copy_eV": {"rev-vdW-DF2": 0.49, "r²SCAN+rVV10": 0.49, "optB88-vdW": 0.55, "RPBE": 1.45, "range": "0.96 eV, 129% of their mean size (0.06 eV without RPBE)", "signs": "agree"}, "mean_of_all_copies_eV": {"rev-vdW-DF2": 0.45, "r²SCAN+rVV10": 0.44, "optB88-vdW": 0.53, "RPBE": 1.39}, "in_rev-vdW-DF2": {"copies_by_their_bonds": {"C to 1 Mo; C to 3 Mo; H to 1 Mo (×3)": 4}, "bonds_to_the_slab_Å": {"C–Mo": "2.27 to 2.57", "H–Mo": "2.10 to 2.17"}, "to_the_nearest_other_copy_Å": "4.56", "mean_bader_charge_e": -0.55, "work_function_eV": 3.19, "largest_move_of_a_slab_atom_Å": 0.11, "structure_Å": "C -2.12 7.28 1.81; C -1.09 6.55 2.66; C 3.33 7.29 1.81; C 4.37 6.56 2.66; C -0.30 2.14 1.81; C 0.73 1.41 2.66; C 5.15 2.14 1.81; C 6.18 1.42 2.66"}}, {"copies": 5, "per_nm²": 4.5, "each_further_copy_eV": {"rev-vdW-DF2": 1.04, "r²SCAN+rVV10": 1.05, "optB88-vdW": 1.01, "RPBE": 2.07, "range": "1.06 eV, 82% of their mean size (0.04 eV without RPBE)", "signs": "agree"}, "mean_of_all_copies_eV": {"rev-vdW-DF2": 0.57, "r²SCAN+rVV10": 0.56, "optB88-vdW": 0.62, "RPBE": 1.53}, "in_rev-vdW-DF2": {"copies_by_their_bonds": {"C to 1 Mo; C to 3 Mo; H to 1 Mo (×2)": 3, "C to 1 Mo; C to 3 Mo; H to 1 Mo (×3)": 1, "C to 2 Mo; H to 1 Mo": 1}, "bonds_to_the_slab_Å": {"C–Mo": "2.25 to 2.59", "H–Mo": "2.06 to 2.17"}, "to_the_nearest_other_copy_Å": "3.59 to 3.72", "mean_bader_charge_e": -0.55, "work_function_eV": 3.1, "largest_move_of_a_slab_atom_Å": 0.12, "structure_Å": "C 9.39 2.96 1.81; C 8.39 3.72 2.67; C 4.27 4.68 1.76; C 4.41 5.93 2.62; C 7.59 8.18 1.81; C 6.59 8.94 2.68; C 4.86 0.41 1.80; C 3.82 1.15 2.65; C 0.37 6.16 2.05; C -0.19 7.05 3.17"}}, {"copies": 6, "per_nm²": 5.3, "each_further_copy_eV": {"rev-vdW-DF2": 0.82, "r²SCAN+rVV10": 0.84, "optB88-vdW": 0.77, "RPBE": 1.84, "range": "1.07 eV, 100% of their mean size (0.07 eV without RPBE)", "signs": "agree"}, "mean_of_all_copies_eV": {"rev-vdW-DF2": 0.61, "r²SCAN+rVV10": 0.61, "optB88-vdW": 0.65, "RPBE": 1.58}, "in_rev-vdW-DF2": {"copies_by_their_bonds": {"C to 1 Mo; C to 3 Mo; H to 1 Mo (×2)": 2, "C to 3 Mo; H to 1 Mo (×2)": 1, "C to 1 Mo; C to 2 Mo; H to 1 Mo (×2)": 1, "C to 3 Mo; H to 1 Mo": 1, "C to 2 Mo; H to 1 Mo": 1}, "bonds_to_the_slab_Å": {"C–Mo": "2.27 to 2.61", "H–Mo": "2.05 to 2.17"}, "to_the_nearest_other_copy_Å": "3.49 to 3.96", "mean_bader_charge_e": -0.54, "work_function_eV": 3.13, "largest_move_of_a_slab_atom_Å": 0.13, "structure_Å": "C 1.52 4.73 1.80; C 2.13 4.22 3.12; C 3.58 -0.38 1.85; C 3.93 0.88 2.64; C 4.84 8.14 1.81; C 3.84 8.89 2.69; C 6.74 3.07 1.79; C 5.76 3.86 2.65; C -2.17 7.11 1.85; C -1.39 6.57 3.06; C -0.39 1.53 2.06; C 0.09 0.59 3.18"}}, {"copies": 7, "per_nm²": 6.2, "each_further_copy_eV": {"rev-vdW-DF2": 1.92, "r²SCAN+rVV10": 2.03, "optB88-vdW": 1.86, "RPBE": 3.06, "range": "1.20 eV, 54% of their mean size (0.17 eV without RPBE)", "signs": "agree"}, "mean_of_all_copies_eV": {"rev-vdW-DF2": 0.8, "r²SCAN+rVV10": 0.81, "optB88-vdW": 0.82, "RPBE": 1.79}, "in_rev-vdW-DF2": {"copies_by_their_bonds": {"C to 2 Mo; H to 1 Mo": 3, "C to 1 Mo; C to 3 Mo; H to 1 Mo (×2)": 2, "C to 3 Mo; H to 1 Mo (×2)": 2}, "bonds_to_the_slab_Å": {"C–Mo": "2.25 to 2.58", "H–Mo": "1.99 to 2.16"}, "to_the_nearest_other_copy_Å": "3.13 to 3.55", "mean_bader_charge_e": -0.51, "work_function_eV": 3.2, "largest_move_of_a_slab_atom_Å": 0.18, "structure_Å": "C -0.37 2.12 1.79; C 0.70 1.47 2.65; C 2.33 9.15 2.07; C 2.46 8.18 3.24; C 5.25 2.24 1.83; C 5.99 2.01 3.18; C 7.67 4.84 2.07; C 8.57 5.30 3.22; C -0.73 8.12 1.82; C -1.25 8.70 3.15; C 5.91 7.41 1.83; C 5.87 8.75 2.57; C 1.95 4.88 2.01; C 2.95 4.62 3.15"}}, {"copies": 9, "per_nm²": 8.0, "each_further_copy_eV": {"rev-vdW-DF2": 2.2, "r²SCAN+rVV10": 2.27, "optB88-vdW": 2.2, "RPBE": 3.54, "range": "1.34 eV, 52% of their mean size (0.07 eV without RPBE)", "signs": "agree"}, "mean_of_all_copies_eV": {"rev-vdW-DF2": 1.11, "r²SCAN+rVV10": 1.14, "optB88-vdW": 1.13, "RPBE": 2.18}, "in_rev-vdW-DF2": {"copies_by_their_bonds": {"C to 2 Mo; H to 1 Mo": 4, "C to 3 Mo; H to 1 Mo (×2)": 4, "C to 1 Mo; C to 3 Mo; H to 1 Mo (×3)": 1}, "bonds_to_the_slab_Å": {"C–Mo": "2.20 to 2.65", "H–Mo": "1.94 to 2.11"}, "to_the_nearest_other_copy_Å": "3.01 to 3.29", "mean_bader_charge_e": -0.49, "work_function_eV": 3.19, "largest_move_of_a_slab_atom_Å": 0.3, "structure_Å": "C 2.09 1.36 2.15; C 1.48 2.04 3.40; C 2.26 8.15 1.74; C 3.38 8.70 2.62; C -0.88 8.21 1.86; C -0.44 8.45 3.33; C 2.43 4.96 2.09; C 3.25 5.38 3.32; C 9.95 0.58 1.83; C 9.18 1.14 3.05; C 6.28 7.36 1.84; C 6.53 7.90 3.27; C -0.95 4.68 1.84; C -0.76 5.22 3.28; C 5.11 1.01 2.08; C 4.91 1.81 3.39; C 6.79 3.73 2.05; C 7.05 4.43 3.40"}}, {"copies": 10, "per_nm²": 8.9, "each_further_copy_eV": {"rev-vdW-DF2": 3.36, "r²SCAN+rVV10": 3.36, "optB88-vdW": 3.29, "RPBE": 4.75, "range": "1.46 eV, 40% of their mean size (0.07 eV without RPBE)", "signs": "agree"}, "mean_of_all_copies_eV": {"rev-vdW-DF2": 1.34, "r²SCAN+rVV10": 1.36, "optB88-vdW": 1.34, "RPBE": 2.44}, "in_rev-vdW-DF2": {"copies_by_their_bonds": {"C to 3 Mo; H to 1 Mo (×2)": 5, "C to 1 Mo": 2, "C to 3 Mo; H to 1 Mo": 1, "C to 1 Mo; H to 1 Mo": 1, "C to 2 Mo; H to 1 Mo": 1}, "bonds_to_the_slab_Å": {"C–Mo": "2.16 to 2.60", "H–Mo": "1.92 to 2.16"}, "to_the_nearest_other_copy_Å": "3.04 to 3.17", "mean_bader_charge_e": -0.47, "work_function_eV": 3.3, "largest_move_of_a_slab_atom_Å": 0.2, "structure_Å": "C 5.03 7.96 1.81; C 5.53 8.00 3.27; C -0.53 7.99 1.81; C -0.11 8.14 3.29; C 0.12 3.82 2.41; C 0.46 3.10 3.72; C 5.18 4.04 2.38; C 5.82 3.53 3.68; C 2.58 2.15 1.75; C 3.43 1.52 2.86; C 7.95 2.17 1.79; C 8.74 1.50 2.90; C 2.36 6.30 2.25; C 2.72 5.64 3.56; C 7.86 5.59 2.08; C 8.65 5.50 3.39; C 0.42 -0.33 1.83; C 0.82 -0.54 3.31; C 5.93 -0.40 1.90; C 6.29 -0.60 3.40"}}, {"copies": 11, "per_nm²": 9.8, "each_further_copy_eV": {"rev-vdW-DF2": 4.62, "r²SCAN+rVV10": 4.54, "optB88-vdW": 4.83, "RPBE": 6.56, "range": "2.02 eV, 39% of their mean size (0.29 eV without RPBE)", "signs": "agree"}, "mean_of_all_copies_eV": {"rev-vdW-DF2": 1.64, "r²SCAN+rVV10": 1.65, "optB88-vdW": 1.66, "RPBE": 2.81}, "in_rev-vdW-DF2": {"copies_by_their_bonds": {"C to 2 Mo; H to 1 Mo": 6, "C to 3 Mo; H to 1 Mo (×2)": 4, "C to 2 Mo": 1}, "bonds_to_the_slab_Å": {"C–Mo": "2.22 to 2.69", "H–Mo": "1.97 to 2.14"}, "to_the_nearest_other_copy_Å": "2.90 to 3.13", "mean_bader_charge_e": -0.48, "work_function_eV": 3.15, "largest_move_of_a_slab_atom_Å": 0.25, "structure_Å": "C 7.59 2.64 1.76; C 7.93 3.12 3.18; C 1.18 4.02 2.05; C 1.62 4.87 3.25; C 5.93 5.76 2.08; C 6.27 6.25 3.50; C -0.20 8.07 1.79; C 0.24 8.37 3.24; C 10.04 1.15 2.17; C 9.29 0.47 3.33; C 4.25 3.18 2.03; C 4.64 3.56 3.47; C -3.34 8.50 2.05; C -2.97 8.94 3.49; C 2.30 0.78 2.07; C 2.12 1.40 3.48; C 6.00 -0.12 1.79; C 5.77 0.50 3.19; C 3.25 7.32 1.81; C 3.63 7.62 3.27; C -1.93 5.47 1.76; C -1.45 5.80 3.19"}}], "denser_layers": "The search stopped once further copies bound over 3.5 eV more weakly than a lone one on PET-MAD. Beyond 10 in the cell further copies bind over 3.5 eV more weakly than a lone one in rev-vdW-DF2, so those rows are forced packings. A real layer may saturate well before that.", "whether_the_methods_agree_on_further_copies": {"margin_eV": 0.05, "on_each_member's_sign": {"agree": 10, "disagree": 0}, "on_each_pair's_order": {"agree": 41, "disagree": 0, "too_close_to_tell": 4}}, "run_times": ["a search for a fragment's layers with the learned potential PET-MAD (141 atoms): 2,968 s on 16 vCPUs (AMD EPYC).", "anneals by molecular dynamics, and relaxations with a learned potential, and not DFT, 10 runs (71 to 141 atoms): 90 to 152 s each on one shared H100.", "relaxations with a learned potential, and not DFT, 10 runs (71 to 141 atoms): 1 to 3 s each on one shared H100.", "rev-vdW-DF2 relaxation of a slab in our DFT code, 41 runs (64 to 141 atoms): 29 to 298 s each on 16 vCPUs (AMD EPYC).", "rev-vdW-DF2 single point on a slab in our DFT code, with a search for lower electronic states, 12 runs (64 to 141 atoms): 20 to 353 s each on 16 vCPUs (AMD EPYC).", "r²SCAN+rVV10 single point on a slab in our DFT code, with a search for lower electronic states, 11 runs (64 to 141 atoms): 124 to 184 s each on 16 vCPUs (AMD EPYC).", "optB88-vdW single point on a slab in our DFT code, with a search for lower electronic states, 11 runs (64 to 141 atoms): 41 to 75 s each on 16 vCPUs (AMD EPYC).", "RPBE single point on a slab in our DFT code, with a search for lower electronic states, 11 runs (64 to 141 atoms): 35 to 66 s each on 16 vCPUs (AMD EPYC)."]}